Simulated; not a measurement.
{"formula": "KPbYBr6", "space_group": "P-31c", "property": "orbital make-up of the electronic states", "method": {"name": "r²SCAN+rVV10, with Löwdin's projections of the states", "program": "our DFT code", "known_error": "In our tests on 61 crystals, our DFT code and VASP agreed within 0.05 eV on a centre and 1 point on a share nine times in ten, but another choice of orbitals often changes a share by 10 to 60% of itself, and typically moves a centre by 0.1 eV, or by 0.3 for an early metal's d and 0.7 for a metal's p."}, "notes": ["Our DFT code projects the states on free atoms' orbitals, made orthogonal by Löwdin's method, and our own script averages over energy, so counts and shares are approximate.", "A shell's centre is the mean energy of the middle 80% of its filled states, over all its element's atoms, and its marks are the means around their 10% and 90% points. Its count includes its share of the bonds, so a formally empty shell has one too.", "Energies are from the valence-band top, and states are counted down to −17 eV. A shell may have gaps between its marks, so its centre is a mean and needn't be a level. Weight in a distant band can pull a mark far out, and the centre too.", "The shares of the highest filled and the lowest empty state are means over any states that are degenerate with them. Those within 0.3 eV can differ, since a flatter band nearby can outweigh that state.", "The rest of the states lies in shells that aren't named, such as most elements' outer s, or in no orbital, as between the atoms. Most metals' empty p shells aren't projected on, so their neighbours' counts and shares take in part of that weight.", "The d shell of Y is wide enough to take in part of the neighbours' states, so its weight in the filled states can be too high.", "These states are calculated without spin–orbit coupling, which would split Br 4p and Pb 6p.", "The remaining notes are on the crystal's structure and ground state.", "The gap of a halide in r²SCAN+rVV10 is typically 25 to 35% too narrow, by our tests.", "With spin–orbit coupling a gap in r²SCAN+rVV10 is usually too narrow, so it needn't be nearer the real one than the gap without."], "structure": {"cell": {"a": 7.538, "c": 13.392}, "sites": [["K", "2b", 0, 0, 0], ["Pb", "2c", "1/3", "2/3", 0.25], ["Y", "2d", "2/3", "1/3", 0.25], ["Br", "12i", 0.0224, 0.3745, 0.6285]], "relaxed_in": "r²SCAN+rVV10", "starting_structure": "a calculated one from the Alexandria database"}, "values": {"filled_shells": {"K 3p": {"electrons_per_atom": 6.0, "centre_eV": -12.01, "lower_mark_eV": -12.0, "upper_mark_eV": -12.0}, "Pb 6s": {"electrons_per_atom": 2.0, "centre_eV": -6.02, "lower_mark_eV": -7.2, "upper_mark_eV": -0.1}, "Pb 6p": {"electrons_per_atom": 1.3, "centre_eV": null, "lower_mark_eV": null, "upper_mark_eV": -1.4}, "Y 4d": {"electrons_per_atom": 1.6, "centre_eV": null, "lower_mark_eV": null, "upper_mark_eV": -1.0}, "Br 4p": {"electrons_per_atom": 5.5, "centre_eV": -1.41, "lower_mark_eV": -2.5, "upper_mark_eV": -0.5}}, "shares_within_0.3_eV_of_the_valence_band_top_percent": {"Br 4p": 80, "Pb 6s": 16, "Y 4d": 2, "the rest": 1}, "shares_within_0.3_eV_of_the_conduction_band_bottom_percent": {"Y 4d": 57, "Pb 6p": 26, "Br 4p": 9, "the rest": 8}, "shares_of_the_highest_filled_state_percent": {"Br 4p": 82, "Pb 6s": 16, "Y 4d": 2, "the rest": 1}, "shares_of_the_lowest_empty_state_percent": {"Pb 6p": 66, "Br 4p": 14, "the rest": 20}}, "ground_state": {"method": "r²SCAN+rVV10", "program": "our DFT code", "energy_above_hull_meV_per_atom": 25, "magnetic_order": "none"}, "notes_on_the_results": {"notes": ["Part of Pb 6p lies far down, among the s bands, which pull its lower mark down to −13.6 eV, and can pull its centre too, which comes out at −3.46 eV, so neither is given as a value.", "Part of Y 4d lies far down, among the s bands, which pull its lower mark down to −13.1 eV, and can pull its centre too, which comes out at −2.94 eV, so neither is given as a value.", "The highest energy at which K 3p holds most of the states is −11.93 eV, and the next band begins 5.10 eV above that."]}, "run_times": {"this_property": ["Our DFT code, r²SCAN+rVV10 single point with density of states (18 atoms, 48 k-points, 405-point k-mesh for the density of states): 32 s on 16 vCPUs (AMD EPYC)."]}}